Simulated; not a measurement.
{"formula": "Ca2AgSn2", "space_group": "P4/mbm", "property": "electric field gradients and quadrupole couplings", "method": {"name": "r²SCAN", "program": "dft", "known_error": "In our tests on 74 crystals, 83 quadrupole couplings of various elements lay typically 10% from the measured ones, and within 25% four times in five, though small ones can be far off."}, "notes": ["The gradients are for atoms at rest. Vzz is the tensor's principal value of largest size. A coupling is the size of eQVzz/h, for the isotope's tabulated quadrupole moment Q (Stone, IAEA, INDC(NDS)-0833, 2021).", "Spin–orbit coupling is left out, which can move the gradients at and beside Sn. In our tests it moved some heavy elements' by next to nothing, and Bi's in Bi₂Se₃ by over half."], "caution": "Some of these results are doubtful; see the notes after them.", "structure": {"cell": {"a": 7.509, "c": 4.835}, "sites": [["Ca", "4g", 0.1645, 0.6645, 0], ["Ag", "2b", 0, 0, 0.5], ["Sn", "4h", 0.3588, 0.8588, 0.5]], "relaxed_in": "r²SCAN", "starting_structure": "a calculated one from the Alexandria database"}, "values": {"sites": {"Ca": {"Vzz_1e21_V_per_m2": 2.06, "asymmetry": 0.03, "Vzz_axis": "at right angles to c", "isotope": "43Ca", "quadrupole_coupling_size_MHz": 2.03, "highest_NQR_line_MHz": 0.435}, "Ag": {"Vzz_1e21_V_per_m2": 9.98, "asymmetry": 0.0}, "Sn": {"Vzz_1e21_V_per_m2": -23.2, "asymmetry": 0.04}}}, "ground_state": {"method": "r²SCAN", "program": "dft", "energy_above_hull_meV_per_atom": 95, "magnetic_order": "none"}, "notes_on_the_results": {"notes": ["Among the atoms of Ca, Vzz lies along 2 different directions.", "At Ag and Sn, a coarser mesh of k-points may change the gradient by up to a quarter, or by 0.04 × 10²¹ V/m² where it is small.", "The remaining notes are on the crystal's structure and ground state.", "Another structure of this formula, one from Alexandria in space group C2/m, lies 85 meV per atom below the crystal."]}, "run_times": {"this_property": ["r²SCAN single point with electric field gradients (10 atoms, 1,408 k-points): 24 s on 16 vCPUs (Intel Xeon).", "r²SCAN single point with electric field gradients (10 atoms, 648 k-points): 56 s on 4 vCPUs (Intel Xeon).", "Together these used 10 vCPU-minutes."]}}